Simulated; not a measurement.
{"material": "amorphous SiO₂/largely crystalline HfO₂ with an oxide layer of Ag, at 10.9×10¹⁴ cations/cm²", "family": "thinner and thicker dipole layers between amorphous silica and largely crystalline hafnia", "design": {"dopant": "Ag", "codopant": null, "share": 50, "cations": 12}, "added_cations_1e14_per_cm2": {"Ag": 10.88}, "method": "Learned potentials made this structure. NEP89 quenched the two films, and PET-MAD relaxed them, and then, with every mass set to 25 u, melted the middle of the stack at 5000 K, held it at 3200 K for 4.5 ps, cooled it to 1400 K in 9 ps and then to 100 K, and relaxed it. r²SCAN at 500 eV (PAW, Γ point, dipole correction) then relaxed it for up to 12 steps, towards 0.12 eV/Å. Atoms tagged 0 stayed where the potentials put them, and those tagged 2 moved as one body. The undoped stacks' and crystalline oxides' values were calculated beforehand in the DFT code, with the same PAW files. A threshold shift is the vacuum step of a blank, which is the same stack with a layer of HfO₂, less this stack's. The blank's layer has as many cations as this one. What HSE06 adds to the blank is taken from a blank with eight. No cell was tested for whether bonds still join the silica to the hafnia.", "check_against_measurements": "At this dose the method failed its check. With La, Al and Y, mean shifts from the blank were 0.37 V off, where predicting no shift gives 0.29, though the three came out in the measured order. From the stack with no layer, which wasn't the check's zero, they were 0.20 V off. The measured values were interpolated or scaled from other doses, and the other elements and quantities are unchecked at this one. No measured shift was compared for Ag.", "limits": "There is no silicon channel, gate metal or fixed charge, and the layer was put at the interface by hand. The potentials have no explicit long-range electrostatics. PET-MAD's energies favour large dipoles more than r²SCAN's do, so it probably exaggerates differences between layers. The slab's free faces can set its gap. The melt's height is fixed by an assumed volume for each oxide, which the added thickness mostly repeats.", "note": "This is one small glass. Its step scatters from glass to glass by 0.6 to 1.2 V, depending on the layer, so only the mean of many is a prediction. A state's shares are as the DFT code divides it among the atoms, and another division would give other shares.", "zero_of_the_shifts": "The blank only adds HfO₂ to HfO₂, which should shift nothing, yet its vacuum step lies 0.41 ± 0.05 V from that of the stack with no layer, for an unknown cause. So the zero of these shifts is unsure by about that much, and those from the blank were mostly more negative than the measured ones.", "threshold_shift_of_all_cells_V": {"mean": -1.134, "standard_error": 0.082, "cells": 111, "mean_from_the_stack_with_no_layer": -0.73}, "r2SCAN": {"vacuum_step_hafnia_less_silica_eV": -0.409, "slab_gap_eV": 1.553, "highest_filled_state_shares": {"O": 0.37, "Si": 0.01, "Hf": 0.01, "Ag": 0.61}, "lowest_empty_state_shares": {"O": 0.35, "Si": 0.03, "Hf": 0.02, "Ag": 0.6}, "threshold_shift_V": -1.422, "largest_force_left_eV_per_angstrom": 0.104, "dopants": {"Ag": {"effective_coordination_number": 2.27, "oxygen_bond_angstrom": 2.179, "share_of_its_oxygens_on_Si": 0.41, "share_of_its_oxygens_on_Hf": 0.65}}, "Si_O_Si_bridges": 44, "oxygens_on_one_Si": 7, "O_O_bonds": 0}, "structure_from_the_learned_potentials": {"cell_angstrom": [10.5, 10.5, 30.0], "elements": "O Si O Si O O O Si Si Si Si O O O O O O O Si O O O O O O O O Si Si O O O Si Si Si Si O O O O O Si O Si Si O O Si O O O Si Si Si O O Si O O O O O O O O O O Si Si O O Si O O O Hf Hf O O O O Hf Hf O O Hf O O O Hf Hf O Hf O O O O O O Hf Hf Hf O Hf Hf O O O O O O O O O Hf Hf Hf O O O O Hf Hf O O O Hf O O Hf O Hf Hf O Hf O O O O Hf O O O O O Ag Ag O Ag Ag Ag Ag Ag O Ag Ag Ag Ag O Ag O O", "tags": "000111001000100001110011001000101100001100001110000111111100111110111110122111221122221221111121112222111211111111122221222222111121212122122222111111111111111111", "positions_angstrom": [[5.39, 8.342, 6.028], [2.246, 3.444, 6.111], [2.34, 6.485, 8.095], [10.17, 9.132, 12.197], [8.904, 5.167, 10.812], [6.4, 9.73, 12.929], [1.194, 2.421, 5.394], [0.856, 8.887, 6.61], [7.576, 4.502, 10.234], [4.861, 2.137, 6.726], [2.404, 6.354, 6.466], [0.125, 1.775, 7.719], [9.604, 9.493, 10.687], [1.341, 10.381, 6.172], [5.27, 7.155, 8.343], [6.27, 3.005, 6.738], [5.158, 4.375, 8.586], [0.279, 5.643, 14.31], [0.575, 6.314, 12.895], [6.067, 7.07, 12.759], [3.773, 2.955, 5.819], [7.704, 4.504, 8.622], [8.339, 1.659, 12.669], [3.972, 6.152, 11.517], [3.962, 6.274, 6.098], [1.108, 8.76, 8.207], [2.392, 7.901, 10.42], [6.443, 4.4, 7.591], [5.823, 9.786, 6.641], [7.312, 9.922, 6.052], [7.402, 0.387, 10.468], [1.628, 7.661, 5.871], [5.477, 5.776, 11.998], [4.684, 3.028, 12.355], [0.986, 2.712, 8.699], [5.941, 8.342, 9.199], [6.418, 5.698, 6.599], [5.719, 9.681, 8.27], [3.928, 8.605, 12.621], [1.186, 9.679, 12.298], [4.353, 1.982, 8.277], [0.433, 1.247, 6.215], [5.031, 0.62, 6.168], [8.786, 10.09, 6.605], [8.895, 0.797, 13.935], [5.338, 8.522, 10.654], [10.077, 7.514, 12.42], [1.553, 7.498, 9.109], [9.752, 8.802, 6.342], [9.444, 0.815, 5.753], [1.853, 4.984, 5.776], [3.053, 7.459, 11.854], [10.422, 5.214, 10.306], [5.561, 8.578, 12.292], [3.468, 2.706, 13.326], [2.033, 7.016, 13.016], [7.209, 1.606, 11.522], [4.268, 3.341, 10.794], [0.121, 3.906, 9.346], [8.699, 10.322, 8.22], [7.56, 8.349, 9.445], [6.382, 5.463, 10.707], [5.437, 4.395, 12.887], [0.257, 6.597, 9.531], [2.185, 2.311, 9.756], [2.088, 3.343, 7.71], [0.76, 5.194, 11.694], [8.336, 9.771, 9.716], [4.074, 3.224, 9.237], [7.368, 2.972, 10.662], [5.738, 1.794, 12.236], [5.295, 6.881, 6.741], [2.699, 4.047, 17.262], [7.788, 0.505, 24.602], [7.46, 9.255, 22.789], [5.232, 5.744, 20.438], [7.28, 0.519, 19.185], [9.05, 5.588, 18.485], [10.228, 0.51, 24.551], [4.931, 9.261, 22.593], [0.923, 7.556, 20.976], [2.113, 3.902, 19.143], [1.097, 4.005, 23.078], [2.537, 4.004, 24.604], [4.978, 7.51, 24.551], [8.933, 5.755, 24.178], [8.819, 4.044, 20.455], [7.788, 4.005, 24.606], [2.21, 2.255, 22.79], [9.92, 2.311, 20.494], [7.826, 4.081, 18.585], [6.091, 2.249, 18.823], [9.304, 1.324, 16.792], [5.76, 0.54, 20.877], [2.538, 0.504, 24.604], [3.686, 0.597, 15.749], [6.12, 9.344, 18.915], [0.721, 2.454, 18.972], [7.46, 2.256, 22.79], [3.682, 5.754, 24.179], [3.683, 9.254, 24.177], [6.347, 4.006, 23.079], [6.206, 5.387, 18.669], [10.039, 5.77, 20.327], [9.95, 9.15, 20.55], [2.21, 9.255, 22.789], [3.201, 1.904, 19.398], [6.142, 7.499, 21.003], [8.334, 10.346, 17.669], [0.832, 3.974, 20.963], [0.63, 0.682, 17.206], [6.166, 3.957, 20.988], [3.834, 7.207, 20.063], [1.228, 5.784, 19.1], [4.854, 2.442, 20.457], [1.096, 0.505, 23.078], [8.934, 2.256, 24.179], [10.228, 4.01, 24.548], [10.182, 2.262, 22.594], [8.926, 7.5, 20.384], [7.788, 7.505, 24.603], [1.097, 7.505, 23.076], [8.933, 9.255, 24.178], [2.537, 7.504, 24.602], [10.181, 9.264, 22.592], [10.181, 5.764, 22.592], [4.887, 9.065, 20.41], [0.631, 9.145, 18.926], [0.801, 0.552, 20.823], [2.098, 7.69, 19.149], [2.21, 5.754, 22.789], [1.659, 0.534, 18.918], [6.347, 7.505, 23.078], [3.763, 4.277, 20.25], [6.346, 0.504, 23.077], [8.694, 2.121, 18.785], [7.46, 5.754, 22.792], [10.228, 7.51, 24.548], [2.76, 7.36, 17.297], [3.682, 2.254, 24.18], [4.932, 2.261, 22.595], [4.978, 4.009, 24.55], [4.978, 0.507, 24.55], [4.931, 5.764, 22.594], [8.698, 0.317, 20.597], [3.3, 9.211, 16.516], [6.445, 2.681, 15.344], [9.302, 9.837, 13.367], [4.784, 1.532, 17.252], [3.34, 3.315, 15.414], [1.789, 0.782, 11.129], [9.453, 4.514, 15.445], [4.447, 5.344, 17.352], [7.901, 0.776, 15.213], [2.489, 10.207, 14.028], [5.365, 0.08, 14.577], [1.38, 2.24, 13.703], [1.592, 6.38, 15.845], [8.242, 3.328, 16.677], [7.563, 7.605, 18.521], [3.143, 9.605, 19.467], [10.126, 1.576, 14.689]]}, "structure_after_r2SCAN": {"cell_angstrom": [10.5, 10.5, 30.0], "elements": "O Si O Si O O O Si Si Si Si O O O O O O O Si O O O O O O O O Si Si O O O Si Si Si Si O O O O O Si O Si Si O O Si O O O Si Si Si O O Si O O O O O O O O O O Si Si O O Si O O O Hf Hf O O O O Hf Hf O O Hf O O O Hf Hf O Hf O O O O O O Hf Hf Hf O Hf Hf O O O O O O O O O Hf Hf Hf O O O O Hf Hf O O O Hf O O Hf O Hf Hf O Hf O O O O Hf O O O O O Ag Ag O Ag Ag Ag Ag Ag O Ag Ag Ag Ag O Ag O O", "tags": "000111001000100001110011001000101100001100001110000111111100111110111110122111221122221221111121112222111211111111122221222222111121212122122222111111111111111111", "positions_angstrom": [[5.39, 8.342, 6.028], [2.246, 3.444, 6.111], [2.34, 6.485, 8.095], [10.11, 9.04, 12.162], [8.892, 5.174, 10.799], [6.275, 9.716, 12.949], [1.194, 2.421, 5.394], [0.856, 8.887, 6.61], [7.57, 4.488, 10.235], [4.861, 2.137, 6.726], [2.404, 6.354, 6.466], [0.125, 1.775, 7.719], [9.601, 9.419, 10.64], [1.341, 10.381, 6.172], [5.27, 7.155, 8.343], [6.27, 3.005, 6.738], [5.158, 4.375, 8.586], [0.102, 5.494, 14.233], [0.503, 6.227, 12.884], [6.008, 7.023, 12.761], [3.773, 2.955, 5.819], [7.704, 4.504, 8.622], [8.26, 1.613, 12.639], [3.92, 6.105, 11.516], [3.962, 6.274, 6.098], [1.108, 8.76, 8.207], [2.364, 7.867, 10.437], [6.443, 4.4, 7.591], [5.823, 9.786, 6.641], [7.312, 9.922, 6.052], [7.39, 0.342, 10.44], [1.628, 7.661, 5.871], [5.421, 5.724, 12.0], [4.619, 2.978, 12.294], [0.986, 2.712, 8.699], [5.941, 8.342, 9.199], [6.418, 5.698, 6.599], [5.719, 9.681, 8.27], [3.867, 8.535, 12.614], [1.123, 9.578, 12.299], [4.353, 1.982, 8.277], [0.433, 1.247, 6.215], [5.031, 0.62, 6.168], [8.786, 10.09, 6.605], [8.793, 0.694, 13.873], [5.34, 8.504, 10.653], [10.018, 7.427, 12.384], [1.553, 7.498, 9.109], [9.752, 8.802, 6.342], [9.444, 0.815, 5.753], [1.853, 4.984, 5.776], [2.984, 7.393, 11.881], [10.412, 5.213, 10.287], [5.49, 8.533, 12.298], [3.389, 2.577, 13.209], [1.96, 6.932, 13.035], [7.169, 1.578, 11.463], [4.168, 3.377, 10.76], [0.121, 3.906, 9.346], [8.699, 10.322, 8.22], [7.557, 8.321, 9.404], [6.354, 5.411, 10.726], [5.358, 4.334, 12.868], [0.248, 6.595, 9.509], [2.101, 2.188, 9.743], [2.088, 3.343, 7.71], [0.757, 5.148, 11.662], [8.333, 9.736, 9.695], [4.089, 3.245, 9.204], [7.392, 2.944, 10.616], [5.669, 1.76, 12.084], [5.295, 6.881, 6.741], [2.701, 3.616, 17.138], [7.734, 0.047, 24.412], [7.406, 8.797, 22.598], [5.154, 5.308, 20.258], [7.215, 0.072, 19.009], [8.94, 5.2, 18.378], [10.175, 0.052, 24.361], [4.878, 8.804, 22.402], [0.884, 7.106, 20.784], [2.057, 3.444, 18.98], [1.044, 3.547, 22.887], [2.483, 3.546, 24.413], [4.925, 7.052, 24.36], [8.88, 5.298, 23.987], [8.797, 3.609, 20.321], [7.734, 3.547, 24.416], [2.157, 1.797, 22.599], [9.884, 1.86, 20.315], [7.718, 3.678, 18.524], [6.036, 1.825, 18.668], [9.254, 1.001, 16.711], [5.714, 0.086, 20.689], [2.484, 0.046, 24.413], [3.397, 0.271, 15.781], [6.066, 8.899, 18.717], [0.639, 2.007, 18.749], [7.406, 1.799, 22.6], [3.629, 5.297, 23.988], [3.63, 8.796, 23.987], [6.294, 3.549, 22.888], [6.098, 4.965, 18.497], [9.993, 5.342, 20.159], [9.904, 8.697, 20.359], [2.156, 8.797, 22.599], [3.124, 1.455, 19.251], [6.082, 7.049, 20.81], [8.279, 9.962, 17.476], [0.8, 3.504, 20.779], [0.555, 0.226, 17.011], [6.132, 3.511, 20.78], [3.764, 6.764, 19.9], [1.172, 5.333, 18.914], [4.788, 2.003, 20.286], [1.043, 0.048, 22.888], [8.88, 1.798, 23.989], [10.175, 3.553, 24.357], [10.129, 1.804, 22.403], [8.872, 7.066, 20.254], [7.735, 7.047, 24.412], [1.044, 7.048, 22.885], [8.88, 8.797, 23.988], [2.484, 7.046, 24.411], [10.128, 8.807, 22.401], [10.128, 5.306, 22.402], [4.841, 8.612, 20.216], [0.589, 8.683, 18.724], [0.757, 0.11, 20.62], [2.051, 7.235, 18.967], [2.156, 5.296, 22.598], [1.611, 0.071, 18.705], [6.294, 7.048, 22.887], [3.71, 3.821, 20.075], [6.293, 0.047, 22.886], [8.602, 1.703, 18.661], [7.407, 5.297, 22.601], [10.175, 7.052, 24.358], [2.825, 6.881, 17.145], [3.629, 1.796, 23.989], [4.879, 1.803, 22.404], [4.924, 3.552, 24.36], [4.925, 0.049, 24.359], [4.878, 5.306, 22.403], [8.644, -0.156, 20.407], [3.269, 8.773, 16.385], [6.316, 2.445, 15.395], [9.184, 9.743, 13.273], [4.674, 1.139, 17.167], [3.372, 3.0, 15.3], [1.706, 0.716, 11.158], [9.333, 4.292, 15.381], [4.414, 5.067, 17.045], [7.812, 0.616, 15.144], [2.155, 10.099, 14.127], [5.093, -0.014, 14.525], [1.251, 2.225, 13.629], [1.475, 5.937, 15.826], [8.201, 3.032, 16.613], [7.604, 7.217, 18.228], [3.096, 9.154, 19.275], [10.048, 1.441, 14.613]]}, "run_times": ["melt and quench of 2 cells with the learned potential PET-MAD, 64 runs (162 atoms): 2,714 to 6,648 s each on 4 vCPUs (AMD EPYC, Intel Xeon).", "r²SCAN relaxation, 126 runs (162 atoms): 126 to 1,139 s each on 16 vCPUs (AMD EPYC, Intel Xeon).", "HSE06 single point, 3 runs (162 atoms): 479 to 527 s each on 16 vCPUs (AMD EPYC)."]}